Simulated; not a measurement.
{"formula": "Ce3ThU2N6", "space_group": "C2/m", "property": "magnetic ground state among collinear orders", "method": {"name": "r²SCAN", "program": "dft", "known_error": "On compounds of Ce, Yb and the actinides in our tests, it told rightly whether a magnet has a net moment or is an antiferromagnet in 29 of 41, and gave moments to 30 of 43 that have no magnetic order. Its competing phases and elements may have used any of our builds. Put on one zero, their energies agreed within 0.13 meV per atom in nine of ten, but about one magnetic run in fifty ended in another state."}, "notes": ["The moments are spins alone, and a site's is that within a sphere whose radius is about 0.4 of its atom's shortest bond.", "A label such as Ce1 counts that element's sites, in the structure's order.", "The values with spin–orbit coupling rest on a further run, with no atom moved and the spins started along c. All the others leave it out. A small change in Ce's spin doesn't show that the coupling matters little.", "r²SCAN leaves the 4f electron of trivalent Ce at the Fermi level, which can make an insulator a metal. A partly filled 4f shell has several states in r²SCAN, and a calculation can end in one that is up to 0.1 eV per atom above the lowest.", "A partly filled 5f shell has several states in r²SCAN, and a calculation can end in one that is up to 0.1 eV per atom above the lowest, with another gap and another ranking of the magnetic orders. In our tests, r²SCAN's volumes for metals with moments on uranium ran from 4% too small to 7% too large. In our tests against measurement, r²SCAN bound U₂N₃ too strongly, by 0.12 to 0.15 eV per atom, though it had UN's formation energy right.", "The moments on uranium are the spins alone, without the orbital moment, which opposes the spin and is usually as large or larger. The real moments on uranium, and their order, may be quite different, and in many such metals they vanish.", "DFT can miss strong correlation in the 5f bands of uranium, so the real states at the Fermi level may be quite different.", "r²SCAN can give a metal moments that are too large, or that the real one lacks, and can choose the wrong order.", "The moment on Ce is the spin alone, without the orbital moment, which opposes the spin and is usually larger."], "caution": "Some of these results are doubtful; see the notes after them.", "structure": {"cell": {"a": 6.189, "b": 10.656, "c": 6.183, "beta": 109.55}, "sites": [["Ce", "2a", 0, 0, 0], ["Ce", "4g", 0, 0.3354, 0], ["Th", "2d", 0, 0.5, 0.5], ["U", "4h", 0, 0.1667, 0.5], ["N", "4i", 0.2216, 0, 0.7175], ["N", "8j", 0.2507, 0.1767, 0.2766]], "relaxed_in": "r²SCAN", "starting_structure": "a calculated one from the Alexandria database"}, "values": {"magnetic_order": "antiferromagnetic", "kind_of_order_is_decided_in_this_method": false, "net_moment_μB_per_formula_unit": 0.0, "site_moments_μB": {"Ce1": [0.74, -0.74], "Ce2": [0.65, -0.65], "U": [1.15, -1.15], "N1": [0.06, -0.06]}, "with_spin_orbit": {"sizes_of_spin_moments_μB": {"Ce": 0.65, "U": 0.91}}, "without_it_on_the_same_k_points": {"sizes_of_spin_moments_μB": {"Ce": 0.68, "U": 1.14}}, "list_of_orders": [{"order": "spins opposed in 2/3 of the U–U pairs at 3.56 Å, 7/10 at 6.18 Å, all of the Ce2–Ce2 pairs at 3.52 Å, half of the Ce1–Ce2 pairs at 3.56 Å, all at 3.58 Å and half of the Ce1–U pairs at 3.57 Å", "energy_meV_per_magnetic_atom": -1.4}, {"order": "the ground state's order (spins opposed in 2/3 of the U–U pairs at 3.56 Å, 3/5 at 6.18 Å, none of the Ce2–Ce2 pairs at 3.52 Å, all of the Ce1–Ce2 pairs at 3.56 Å, none at 3.58 Å and all of the Ce1–U pairs at 3.57 Å)", "energy_meV_per_magnetic_atom": -0.4}, {"order": "Ce opposed to U (spins opposed in none of the U–U pairs at 3.56 Å, none at 6.18 Å, none of the Ce2–Ce2 pairs at 3.52 Å, none of the Ce1–Ce2 pairs at 3.56 Å, none at 3.58 Å and all of the Ce1–U pairs at 3.57 Å)", "energy_meV_per_magnetic_atom": 0}, {"order": "spins opposed in all of the U–U pairs at 3.56 Å, 1/5 at 6.18 Å, all of the Ce2–Ce2 pairs at 3.52 Å, half of the Ce1–Ce2 pairs at 3.56 Å, half at 3.58 Å and half of the Ce1–U pairs at 3.57 Å", "energy_meV_per_magnetic_atom": 22}]}, "ground_state": {"method": "r²SCAN", "program": "dft", "energy_above_hull_meV_per_atom": 6}, "notes_on_the_results": {"notes": ["By their coarse meshes of k-points, the list's energies can be several meV off.", "The magnetic order is undecided, since the lowest states are too close to rank with confidence. One of them has a net moment of 1.8 μB per formula unit, and the values are for another. U spins are parallel out to 3.55 Å, and opposed in all of the U–U pairs at 3.57 Å. Ce spins are parallel out to 3.51 Å, and opposed in all of the Ce1–Ce2 pairs at 3.56 Å and in none at 3.57 Å. The spins form alternating (1 0 −1) layers, 2.5 Å apart.", "This is the lowest state found from 31 collinear starts. The list's distances and energies, per Ce or U atom, are from rougher runs with fewer k-points, on the structure relaxed from parallel spins. With the two compared states relaxed and with the full k-points, this state lies 1.6 meV per Ce or U atom below the state that parallel spins led to. The order that is lowest in the list ends 0.6 meV per Ce or U atom above this one. Some spins of a parallel start turned over by themselves, so there is no relaxed parallel state to compare with. The list leaves out further states, from +0.4 up."]}}